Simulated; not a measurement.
{"formula": "Ba8Pd3Ag", "space_group": "R-3m", "property": "one free layer's structure and bands, and the energy to peel it off the crystal", "method": {"name": "r²SCAN+rVV10", "program": "dft", "known_error": "In our tests its exfoliation energies lay within the wide scatter of measurements for three crystals and 35% under the one measurement for a fourth, and of gapless layers only graphene has been compared, whose work function it put 0.3 eV too low."}, "notes": ["The layer's values leave out spin–orbit coupling.", "The layer was relaxed with about 14 Å of vacuum between its images, keeping its symmetry, and wasn't tested for distortions or unstable vibrations. Its cell is converged to about 0.3% by its stress, with any steps made between relaxations in fixed cells.", "The space group and the ground state are the bulk crystal's, as are the sizes of the errors in the later notes, though their warnings about the method hold for the layer too."], "caution": "Some of these results are doubtful; see the notes after them.", "structure": {"free_layer": {"layer_group_in_its_standard_setting": "p-3m1", "cell": {"a": 9.344, "b": 9.344, "gamma": 120.0}, "columns": ["element", "x", "y", "height_Å"], "atoms": [["Ba", 0.173, 0.3459, -1.675], ["Ba", 0.173, 0.827, -1.675], ["Ba", 0.6541, 0.827, -1.675], ["Ba", 0.6667, 0.3333, -1.67], ["Ba", 0.3333, 0.6667, 1.67], ["Ba", 0.3459, 0.173, 1.675], ["Ba", 0.827, 0.173, 1.675], ["Ba", 0.827, 0.6541, 1.675], ["Pd", 0.0, 0.5, 0.0], ["Pd", 0.5, 0.0, 0.0], ["Pd", 0.5, 0.5, 0.0], ["Ag", 0.0, 0.0, 0.0]], "relaxed_in": "r²SCAN+rVV10"}, "bulk_crystal": {"cell": {"a": 9.299, "c": 21.782}, "sites": [["Ba", "6c", 0, 0, 0.246], ["Ba", "18h", 0.1598, 0.8402, 0.0873], ["Pd", "9d", 0.5, 0, 0.5], ["Ag", "3b", 0, 0, 0.5]], "relaxed_in": "r²SCAN+rVV10", "starting_structure": "a calculated one from the Alexandria database"}}, "values": {"exfoliation_energy_meV_per_Å2": 33.3, "exfoliation_energy_meV_per_atom": 208, "layer_band_gap_eV": 0.0, "layer_states_at_fermi_level_per_eV_per_atom": 0.96, "layer_work_function_eV": 2.38, "layer_magnetic_order": null, "layer_thickness_between_outermost_nuclei_Å": 3.35, "layer_strain_when_freed_percent": 0.5, "layer_spacing_in_the_crystal_Å": 7.26, "shortest_contact_between_layers_Å": 4.59}, "ground_state": {"method": "r²SCAN+rVV10", "program": "dft", "energy_above_hull_meV_per_atom": 19, "magnetic_order": "ferromagnetic", "kind_of_order_is_decided_in_this_method": false}, "notes_on_the_results": {"notes": ["Those differ slightly, which adds to the error of any difference between the runs, and can by itself fail a check.", "The crystal's moments died in the free layer, and its values are without them. But its runs passed through a lower state on the way, so it may well be magnetic, and no order is given.", "The shortest contact between the crystal's layers is Ba–Ba, which may be partly a chemical bond, unlike those in the van der Waals crystals of our tests.", "The remaining notes are on the crystal's structure and ground state.", "The magnetic order is undecided, since no order with opposed spins was tried. DFT often gives a metal weak moments that the real one lacks, so this one's may not be real."]}, "run_times": {"this_property": ["r²SCAN+rVV10 single point, 8 runs (12 atoms, 324 k-points, spin-polarised): 54 s to 8.3 min each on 16 vCPUs, summing to 26 min.", "r²SCAN+rVV10 single point, 3 runs (12 atoms, 36 k-points, spin-polarised, cell with vacuum): 2.4 to 2.6 min each on 16 vCPUs, summing to 7.5 min.", "r²SCAN+rVV10 single point (12 atoms, 36 k-points, cell with vacuum): 57 s on 4 vCPUs (AMD EPYC).", "r²SCAN+rVV10 relaxation in a fixed cell, 3 runs (12 atoms, 36 k-points, cell with vacuum, 4 steps): 54 to 79 s each on 16 vCPUs (AMD EPYC), summing to 3.3 min.", "r²SCAN+rVV10 single point with band energies (12 atoms, 36 k-points, bands at 46 k-points, cell with vacuum): 40 s on 16 vCPUs (AMD EPYC).", "Together these used 10 vCPU-hours."]}}